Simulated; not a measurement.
{"formula": "CuInS2", "space_group": "R3m", "property": "electric field gradients and quadrupole couplings", "method": {"name": "r²SCAN", "program": "dft", "known_error": "In our tests on 74 crystals, 83 quadrupole couplings of various elements lay typically 10% from the measured ones, and within 25% four times in five, though small ones can be far off."}, "notes": ["The gradients are for atoms at rest. Vzz is the tensor's principal value of largest size. A coupling is the size of eQVzz/h, for the isotope's tabulated quadrupole moment Q (Stone, IAEA, INDC(NDS)-0833, 2021). A site's number counts its element's sites in the structure's order.", "Spin–orbit coupling is left out, which can move the gradients at and beside In. In our tests it moved some heavy elements' by next to nothing, and Bi's in Bi₂Se₃ by over half.", "The remaining notes are on the crystal's structure and ground state.", "r²SCAN puts Cu's and Ag's filled d levels too high, so such a compound's gap is typically 0.6 to 1.1 eV too narrow, and can close."], "values": {"sites": {"Cu": {"Vzz_1e21_V_per_m2": 2.83, "asymmetry": 0.0, "Vzz_axis": "along c (towards a neighbouring S)", "isotope": "63Cu", "quadrupole_coupling_size_MHz": 15.1, "highest_NQR_line_MHz": 7.53}, "In": {"Vzz_1e21_V_per_m2": -2.09, "asymmetry": 0.0, "isotope": "115In", "quadrupole_coupling_size_MHz": 39.0, "highest_NQR_line_MHz": 6.5}, "S1": {"Vzz_1e21_V_per_m2": -5.96, "asymmetry": 0.0, "isotope": "33S", "quadrupole_coupling_size_MHz": 10.0, "highest_NQR_line_MHz": 5.0}, "S2": {"Vzz_1e21_V_per_m2": -1.06, "asymmetry": 0.0, "isotope": "33S", "quadrupole_coupling_size_MHz": 1.78, "highest_NQR_line_MHz": 0.888}}}, "structure": {"cell": {"a": 3.846, "c": 18.364}, "sites": [["Cu", "3a", 0, 0, 0], ["In", "3a", 0, 0, 0.1404], ["S", "3a", 0, 0, 0.3767], ["S", "3a", 0, 0, 0.8758]], "relaxed_in": "r²SCAN", "starting_structure": "a calculated one from the Alexandria database"}, "ground_state": {"method": "r²SCAN", "program": "dft", "energy_above_hull_meV_per_atom": 70, "magnetic_order": "none"}, "notes_on_the_results": {"notes": ["By Löwdin's projections, Cu's d orbitals hold 9.75 electrons, and dxy + dx²−y² − (dxz + dyz)/2 − dz² is +0.09, with z along the axis of Vzz. These counts move charge from anions to cations, so they compare only between sites with like neighbours, and to about 0.03 electron. A positive imbalance makes Vzz more positive, but uneven p orbitals, which aren't counted, often outweigh it.", "The remaining notes are on the crystal's structure and ground state.", "The crystal lies 70 meV per atom above another structure of this formula, a measured one (COD 9009929) in space group I-42d."]}, "run_times": {"this_property": ["r²SCAN single point with electric field gradients (4 atoms, 500 k-points): 8 s on 4 vCPUs (AMD EPYC).", "r²SCAN single point (4 atoms, 500 k-points): 6 s on 4 vCPUs (AMD EPYC).", "Together these used 56 vCPU-seconds."]}}